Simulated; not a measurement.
{"series": "cyclo[C(CH)CCCHCH]* → CHC(C)CHCHC*, on the clean faces of conductors", "what_changes": "the face", "about": "These values are gathered from the members' own records, and the series may have further members that aren't given here. A pair of members is compared in the methods that have both. The methods disagree on it if two put it in opposite orders, each by more than any stated margin, and it's otherwise too close to tell if one is within that margin. Signs are counted likewise. A percentage is null where the mean size is within the margin. Agreement between methods doesn't show that they're right.", "quantities": [{"quantity": "the reaction's energy, in eV", "methods_and_checks": ["Plane-wave PAW DFT. rev-vdW-DF2 made the structures and vibrations, from starts that learned potentials proposed, and r²SCAN+rVV10, optB88-vdW and RPBE are single points on those structures. optB88-vdW is close kin to rev-vdW-DF2, so their agreement shows little, and RPBE has no dispersion, so it binds large fragments too weakly. A star marks what is adsorbed. Each fragment is alone in its cell on a clean face, where a film that grows is crowded and rough. Energies are electronic, with no zero-point energy unless they say so. Against 9 binding energies of H, O and small molecules on Ru, Rh and Ir, derived from measurements, the mean absolute error was 0.33 eV (29% of the mean size) in rev-vdW-DF2, 0.49 (43%) in r²SCAN+rVV10, 0.33 (29%) in optB88-vdW and 0.29 (25%) in RPBE. In rev-vdW-DF2, all of them were too strong. RPBE's error is mostly that of NH₃ and two alkanes, which it binds too weakly or not at all. In rev-vdW-DF2, 7 differences between them of over 0.2 eV (0.61 on average) were 25% off, and 100% had the right sign. So rev-vdW-DF2 missed our pass mark (0.2 eV and 25%, with differences under 50% off and 85% right in sign). Trends between faces are barely tested. No measured case had a halogen, a precursor or a large ligand, or was on Mo or a compound."], "members": [{"member": "NiSi₂(111)", "note": "CHC(C)CHCHC* moves an atom of the slab by 0.88 Å, so it doesn't simply lie on the face as that was cut.", "rev-vdW-DF2": 0.74, "r²SCAN+rVV10": 0.88, "optB88-vdW": 0.6, "RPBE": 0.73}, {"member": "Ni₂Al₃(10-11)", "rev-vdW-DF2": 0.49, "r²SCAN+rVV10": 0.3, "optB88-vdW": 0.44, "RPBE": 0.51}], "agreement": {"margin": 0.05, "all methods but RPBE": {"on_each_member's_sign": {"agree": 2, "disagree": 0}, "on_each_pair's_order": {"agree": 1, "disagree": 0}}, "all methods": {"on_each_member's_sign": {"agree": 2, "disagree": 0}, "on_each_pair's_order": {"agree": 1, "disagree": 0}}, "r²SCAN+rVV10 against rev-vdW-DF2": {"on_each_member's_sign": {"agree": 2, "disagree": 0}, "on_each_pair's_order": {"agree": 1, "disagree": 0}, "mean_difference": -0.025, "mean_absolute_difference_as_percent_of_the_mean_size": 26.8, "mean_absolute_difference_in_changes_between_members_as_percent_of_their_mean_size": 132.0}, "optB88-vdW against rev-vdW-DF2": {"on_each_member's_sign": {"agree": 2, "disagree": 0}, "on_each_pair's_order": {"agree": 1, "disagree": 0}, "mean_difference": -0.095, "mean_absolute_difference_as_percent_of_the_mean_size": 15.4, "mean_absolute_difference_in_changes_between_members_as_percent_of_their_mean_size": 36.0}, "RPBE against rev-vdW-DF2": {"on_each_member's_sign": {"agree": 2, "disagree": 0}, "on_each_pair's_order": {"agree": 1, "disagree": 0}, "mean_difference": 0.005, "mean_absolute_difference_as_percent_of_the_mean_size": 2.4, "mean_absolute_difference_in_changes_between_members_as_percent_of_their_mean_size": 12.0}}}, {"quantity": "the barrier, as the rise from the reactants to the highest of them, the top and the products, in eV", "methods_and_checks": ["Plane-wave PAW DFT. rev-vdW-DF2 made the structures and vibrations, from starts that learned potentials proposed, and r²SCAN+rVV10, optB88-vdW and RPBE are single points on those structures. optB88-vdW is close kin to rev-vdW-DF2, so their agreement shows little, and RPBE has no dispersion, so it binds large fragments too weakly. A star marks what is adsorbed. Each fragment is alone in its cell on a clean face, where a film that grows is crowded and rough. Energies are electronic, with no zero-point energy unless they say so. Against 15 barriers of small molecules on Ru, Rh, Ir and NiAl, derived from measurements (three are those of functionals that match molecular beams, one of them RPBE), the mean absolute error was 0.41 eV (46% of the mean size) in rev-vdW-DF2, 0.50 (55%) in r²SCAN+rVV10, 0.35 (39%) in optB88-vdW and 0.16 (18%) in RPBE. On average rev-vdW-DF2 put the 7 from the gas 0.56 eV (77%) too low, the 5 splittings on the surface 0.29 eV (31%) too low and the 3 recombinations 0.28 eV (22%) too high. In rev-vdW-DF2, 29 differences between them of over 0.2 eV (0.87 on average) were 58% off, and 86% had the right sign. So rev-vdW-DF2 missed our pass mark (0.2 eV and 25%, with differences under 50% off and 85% right in sign). RPBE met it. Trends between faces are barely tested. No measured case had a halogen, a precursor or a large ligand, or was on Mo or a silicide."], "members": [{"member": "NiSi₂(111)", "note": "CHC(C)CHCHC* moves an atom of the slab by 0.88 Å, so it doesn't simply lie on the face as that was cut. On a rigid slab the saddle has no imaginary mode, so its lowest one is left out of the rates.", "rev-vdW-DF2": 1.79, "r²SCAN+rVV10": 1.91, "optB88-vdW": 1.72, "RPBE": 1.81}, {"member": "Ni₂Al₃(10-11)", "note": "On a rigid slab the saddle has no imaginary mode, so its lowest one is left out of the rates. ", "rev-vdW-DF2": 1.26, "r²SCAN+rVV10": 1.25, "optB88-vdW": 1.27, "RPBE": 1.34}], "agreement": {"margin": 0.05, "all methods but RPBE": {"on_each_member's_sign": {"agree": 2, "disagree": 0}, "on_each_pair's_order": {"agree": 1, "disagree": 0}}, "all methods": {"on_each_member's_sign": {"agree": 2, "disagree": 0}, "on_each_pair's_order": {"agree": 1, "disagree": 0}}, "r²SCAN+rVV10 against rev-vdW-DF2": {"on_each_member's_sign": {"agree": 2, "disagree": 0}, "on_each_pair's_order": {"agree": 1, "disagree": 0}, "mean_difference": 0.055, "mean_absolute_difference_as_percent_of_the_mean_size": 4.3, "mean_absolute_difference_in_changes_between_members_as_percent_of_their_mean_size": 24.5}, "optB88-vdW against rev-vdW-DF2": {"on_each_member's_sign": {"agree": 2, "disagree": 0}, "on_each_pair's_order": {"agree": 1, "disagree": 0}, "mean_difference": -0.03, "mean_absolute_difference_as_percent_of_the_mean_size": 2.6, "mean_absolute_difference_in_changes_between_members_as_percent_of_their_mean_size": 15.1}, "RPBE against rev-vdW-DF2": {"on_each_member's_sign": {"agree": 2, "disagree": 0}, "on_each_pair's_order": {"agree": 1, "disagree": 0}, "mean_difference": 0.05, "mean_absolute_difference_as_percent_of_the_mean_size": 3.3, "mean_absolute_difference_in_changes_between_members_as_percent_of_their_mean_size": 11.3}}}]}